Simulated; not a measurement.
{"formula": "SiP2O7", "space_group": "Pa-3", "property": "relaxed structure and ground state", "method": {"name": "BLYP", "program": "dft", "in_general": "The crystal is relaxed with density functional theory in a plane-wave PAW code, using BLYP, a GGA functional, with spin. DFT starts from a learned potential's guess (PET-MAD or PET-OMat) where that lies near the starting structure, and from the starting structure too where the guess goes far. A few collinear magnetic orders are tried wherever a moment survives, and the relaxation keeps the starting symmetry unless such an order lowers it. All this is at 0 K, for perfectly ordered crystals, without zero-point energy, spin–orbit coupling, a Hubbard U or long-range dispersion forces.", "caveats": ["This is the small average cell, with straight P–O–P links. The real cubic crystal has a cell 27 times as large, in which most are bent."]}, "structure": {"cell": {"a": 7.776}, "sites": [["Si", "4a", 0, 0, 0], ["P", "8c", 0.381, 0.381, 0.381], ["O", "4b", 0.5, 0.5, 0.5], ["O", "24d", 0.061, 0.6956, 0.3992]], "relaxed_in": "BLYP", "starting_structure": "a calculated one from the Materials Project", "before_relaxation": {"space_group": "Pa-3", "cell": {"a": 7.734}, "sites": [["Si", "4a", 0, 0, 0], ["P", "8c", 0.381, 0.381, 0.381], ["O", "4b", 0.5, 0.5, 0.5], ["O", "24d", 0.0609, 0.6952, 0.3988]]}}, "values": {"volume_Å3_per_atom": 11.76, "density_g_per_cm3": 2.85, "formation_energy_eV_per_atom": -2.22, "band_gap_eV": 5.34, "least_direct_gap_eV": 5.34, "magnetic_order": "none"}, "notes_on_the_results": {"notes": ["Relaxed SiP₂O₇: space group Pa-3, 40 atoms in the primitive cell, 11.76 Å³ per atom, 2.85 g/cm³", "Neighbours: Si has 6 O at 1.78 Å [SiO₆ octahedron]. P has 4 O (3 at 1.52 and 1 at 1.60 Å). O1 has 2 P at 1.60 Å (180° apart). O2 has 1 P at 1.52 Å and 1 Si at 1.78 Å (P–O–Si 159°).", "Formation energy: −2.220 eV per atom, from Si (space group Fd-3m), black P (space group Cmce; measured enthalpies start from red P or else from white P, which lies higher) and O₂ molecules.", "Magnetism: no moments survive from a start with parallel spins.", "Band gap (BLYP): 5.34 eV, direct, at Γ."]}, "run_times": {"this_calculation": ["The learned potential PET-MAD, first guess at the structure, which DFT may not use (40 atoms): 16 s on 4 vCPUs (AMD EPYC).", "BLYP single point, 2 runs (40 atoms): 26 s (3×3×3 k-mesh, spin-polarised) and 35 s (5×5×5 k-mesh) on 4 vCPUs (Intel Xeon).", "BLYP relaxation (40 atoms, 3×3×3 k-mesh, 6 steps): 12 s on 4 vCPUs (AMD EPYC).", "BLYP single point with band energies (40 atoms, 3×3×3 k-mesh, bands at 22 k-points): 9 s on 16 vCPUs (AMD EPYC).", "BLYP single point with band energies (40 atoms, 3×3×3 k-mesh, bands at 2 k-points): 7 s on 4 vCPUs (AMD EPYC).", "Together these used 8.8 vCPU-minutes."]}}